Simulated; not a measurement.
{"formula": "SrCa6Ag2", "space_group": "C2/m", "property": "surface energy and work function", "of": {"face": "(0 1 0)", "termination": "SrCa6Ag2, with SrCa6Ag2 at 2.07 Å beneath it as cut"}, "method": {"name": "r²SCAN on a slab", "program": "dft", "known_error": "In our r²SCAN tests, work functions were 0.2 eV too low on average and up to 0.7 (37 faces of 16 crystals), and five elements' mean surface energies within 21% of measurement; compounds' are untested."}, "notes": ["The surface stress is rough: in our test on one face of a metal, it went from 0.8 to 1.9 N/m with the mesh and the thickness.", "The cut breaks 10.0 Ca–Ca (3.75 to 4.03 Å), 7.5 Ca–Ag (3.12 to 3.15 Å), 5.0 Sr–Ca (3.99 to 4.06 Å) and 1.3 Sr–Sr (4.13 Å) bonds per nm², for the two new faces together.", "The slab is bare and stoichiometric. A learned potential (PET-OMat) chose its cut and starting positions, from which r²SCAN relaxed it. A reconstruction may have been missed, and no other thickness was tried."], "structure": {"cell": {"a": 13.42, "b": 4.132, "c": 12.413, "beta": 106.47}, "sites": [["Sr", "2a", 0, 0, 0], ["Ca", "4i", 0.1552, 0, 0.5501], ["Ca", "4i", 0.2412, 0, 0.8603], ["Ca", "4i", 0.485, 0, 0.7139], ["Ag", "4i", 0.1915, 0, 0.2954]], "relaxed_in": "r²SCAN", "starting_structure": "a calculated one from the Alexandria database", "slab": {"atoms": 45, "thickness_A": 10.3, "surface_cell": {"a": 12.41, "b": 13.42, "gamma": 106.5}}}, "values": {"surface_energy_J_per_m2": 0.58, "work_function_eV": 2.8, "tensile_surface_stress_averaged_over_directions_N_per_m": 0.6, "outer_atoms_move_out_from_slab_middle_A": {"Sr": 0.18, "Ca": -0.07, "Ag": -0.14}}, "ground_state": {"method": "r²SCAN", "program": "dft", "energy_above_hull_meV_per_atom": 17, "magnetic_order": "none"}, "notes_on_the_results": {"notes": ["Another cut of this face gives 0.65 J/m²."]}, "run_times": {"this_property": ["The learned potential PET-OMat, first guess at the structure, which DFT may not use (9 atoms): 9 s on 4 vCPUs (AMD EPYC).", "The learned potential PET-OMat, screening and relaxations of candidate slabs, 3 runs (at most 112 atoms): from 24 s (1 face) to 6.0 min (16 faces) on 16 vCPUs (AMD EPYC), summing to 7.3 min.", "r²SCAN relaxation in a fixed cell, 5 runs (cell with vacuum): from 20 s (18 atoms, 27 k-points, 4 steps) to 2.1 min (45 atoms, 9 k-points, 4 steps) on 16 vCPUs, summing to 6.3 min.", "r²SCAN single point, 9 runs: from 26 s (18 atoms, 70 k-points, cell with vacuum) to 3.5 min (18 atoms, 420 k-points) on 16 vCPUs, summing to 13 min.", "Together these used 7.0 vCPU-hours.", "These runs were for 5 cuts of its faces together."]}}